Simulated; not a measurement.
{"formula": "NH4Fe(SO4)2", "space_group": "R3", "property": "relaxed structure and formation energy", "method": {"name": "r²SCAN+U+rVV10 (U = 2.5 eV on Fe)", "program": "dft", "known_error": "On oxides and halides with a U in our tests, it missed measured formation enthalpies by 0.03 eV per atom and volumes by 2% on average. Its competing phases and elements may have used any of our builds. Put on one zero, their energies agreed within 0.13 meV per atom in nine of ten, but about one magnetic run in fifty ended in another state."}, "notes": ["A learned potential took the relaxation's first steps, and DFT finished it. No distortion of lower symmetry was looked for, except any that an order of spins or orbitals brings, so the crystal may be unstable against one.", "The hull is built from a list of measured and predicted phases of these elements, in the same method. Most of those were relaxed by a learned potential and then loosely by DFT, which in a few left the potential's cell as it was.", "The energies of the metals with a U, and of O₂, F₂ and Cl₂, each have a shift that is fitted to measured formation enthalpies.", "The formation energy leaves out zero-point energy, which matters with so much hydrogen, and in our tests those of compounds rich in N–H bonds lay 0.06 to 0.19 eV per atom below their measured enthalpies.", "A label such as H1 counts that element's sites, in the structure's order.", "Our list of phases has no other structure of this formula, so none was compared.", "Its gap is called direct or indirect in the zone of the magnetic cell, which is twice as large as the crystal's primitive cell and folds its bands.", "In our tests on oxides, the gap in r²SCAN with a U missed measured ones by 0.5 eV on average, and was about as often too wide as too narrow.", "r²SCAN+U+rVV10 can choose the wrong magnetic order, or give one to a crystal that really has none."], "structure": {"cell": {"a": 4.807, "c": 23.637}, "sites": [["N", "3a", 0, 0, 0], ["H", "3a", 0, 0, 0.0432], ["H", "9b", 0.0992, 0.5496, 0.6529], ["Fe", "3a", 0, 0, 0.4927], ["S", "3a", 0, 0, 0.2303], ["S", "3a", 0, 0, 0.7545], ["O", "3a", 0, 0, 0.2922], ["O", "3a", 0, 0, 0.6935], ["O", "9b", 0.0282, 0.6364, 0.8762], ["O", "9b", 0.0566, 0.3629, 0.4432]], "relaxed_in": "r²SCAN+U+rVV10 (U = 2.5 eV on Fe)", "before_relaxation": {"source": "a calculated one from the Materials Project", "space_group": "R3", "cell": {"a": 4.911, "c": 25.082}, "sites": [["N", "3a", 0, 0, 0], ["H", "3a", 0, 0, 0.0409], ["H", "9b", 0.1024, 0.5516, 0.6534], ["Fe", "3a", 0, 0, 0.4981], ["S", "3a", 0, 0, 0.2328], ["S", "3a", 0, 0, 0.7638], ["O", "3a", 0, 0, 0.2918], ["O", "3a", 0, 0, 0.7059], ["O", "9b", 0.0272, 0.6236, 0.88], ["O", "9b", 0.0678, 0.3624, 0.4512]]}}, "values": {"formation_energy_eV_per_atom": -1.305, "energy_above_hull_meV_per_atom": 0, "band_gap_eV": 2.63, "gap_is_direct": true, "least_direct_gap_eV": 2.63, "density_g_per_cm3": 2.8, "volume_Å3_per_atom": 9.85, "magnetic_order": "antiferromagnetic", "kind_of_order_is_decided_in_this_method": true, "net_moment_μB_per_formula_unit": 0.0, "dimensions_of_bonding": 2, "is_polar": true, "nearest_neighbours_Å": {"N–H": 1.02, "S–O": 1.44, "Fe–O": 2.0}, "neighbours": {"N": "4 H (1 at 1.02 and 3 at 1.03 Å)", "H1": "1 N at 1.02 Å, facing 3 O at 2.40 Å (N–H···O 131°)", "H2": "1 N at 1.03 Å, facing 1 O at 1.91 Å (N–H···O 179°)", "Fe": "6 O at 2.00 Å [FeO₆ octahedron]", "S1 and S2": "4 O at 1.44 to 1.49 Å", "O1 and O2": "1 S at 1.44 to 1.46 Å", "O3 and O4": "1 S at 1.48 to 1.49 Å and 1 Fe at 2.00 Å (S–O–Fe 136°)"}, "lowest_mixture_of_other_formulas": [{"formula": "NH4(H2SO4)(HSO4)", "space_group": "P2_1/c", "share_of_atoms": 0.469, "formation_energy_eV_per_atom": -1.145, "structure_is_from": "the Materials Project"}, {"formula": "FeSO4", "space_group": "Cmcm", "share_of_atoms": 0.375, "formation_energy_eV_per_atom": -1.631, "structure_is_from": "the Materials Project"}, {"formula": "(NH4)3(HSO4)(SO4)", "space_group": "P-1", "share_of_atoms": 0.135, "formation_energy_eV_per_atom": -0.99}, {"formula": "N2", "share_of_atoms": 0.021}], "energy_above_that_mixture_meV_per_atom": -23}, "measured": ["Measured on NH4Fe(SO4)2 (phase not stated): density 2.49 g/cm³ (295 K, hexagonal).", "Measured on NH4Fe(SO4)2 (phase not stated): density 2.5 g/cm³ (298 K)."], "notes_on_the_results": {"notes": ["Through its 6 O, Fe shares corners with 6 S. Through its 4 O, each S shares corners with 3 Fe. That count leaves out N.", "The strongest bonds, judged by their lengths, form layers and separate NH₄ groups, and the shortest contact between those is H–O at 1.91 Å. Between atoms other than H it is N–O at 2.85 Å.", "The formation energy is relative to N₂ molecules, H₂ molecules, Fe's fitted energy, orthorhombic S₈ and O₂'s fitted energy.", "Occupations of the d shells' natural orbitals, out of 1 for each spin, with U = 2.5 eV on Fe: Fe, majority 1.00 × 2, 0.99 × 3 and minority 0.22 × 2, 0.11, 0.08, 0.07."]}, "run_times": {"relaxation_and_ground_state": ["The learned potential PET-OMat, first guess at the structure, which DFT may not use (16 atoms): 14 s on 4 vCPUs (AMD EPYC).", "r²SCAN+U+rVV10 single point, 6 runs: from 4 s (16 atoms, 32 k-points, light settings) to 14 s (32 atoms, 16 k-points, spin-polarised, light settings) on 4 vCPUs (Intel Xeon 6975P-C), summing to 62 s.", "r²SCAN+U+rVV10 single point (16 atoms, 32 k-points, spin-polarised, light settings): 4 s on 16 vCPUs (AMD EPYC).", "r²SCAN+U+rVV10 relaxation, 2 runs (16 atoms, spin-polarised): 10 s (64 k-points, 9 steps) and 20 s (256 k-points, 2 steps) on 16 vCPUs (AMD EPYC).", "r²SCAN+U+rVV10 relaxation (32 atoms, 128 k-points, spin-polarised, 3 steps): 5 s on one H100 GPU.", "r²SCAN+U+rVV10 single point with band energies (32 atoms, 128 k-points, bands at 100 k-points, spin-polarised): 5 s on one H100 GPU.", "r²SCAN+U+rVV10 single point with band energies (32 atoms, 128 k-points, bands at 29 k-points, spin-polarised): 31 s on 16 vCPUs (AMD EPYC).", "Together these used 22 vCPU-minutes and 11 s of an H100."]}}